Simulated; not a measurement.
{"formula": "Pt2AuZn6", "space_group": "Immm", "property": "optical response and colour of a metal", "method": {"name": "r²SCAN", "program": "dft", "known_error": "In our tests on 21 metals, its reflectance near 633 nm missed the measured one by 4 percentage points in the median, but by 19 to 28 in copper, TiN and AuAl₂, and in an earlier test by 38 in VN."}, "notes": ["The spectrum is that of independent particles, without local fields or spin–orbit coupling. The free electrons' damping isn't calculated, but taken as 0.1 eV. The transitions between bands are smeared by 0.1 eV, and their lifetimes, which would smooth peaks and dips, are left out.", "A reflectance is a flat surface's at normal incidence, and the colour is that of its mirror reflection in daylight. They and ε are means over polarisations. The film is free-standing and has that mean ε, and the sunlight is AM1.5G. The sphere is far smaller than the wavelength, and a value for a range is a mean over photon energy.", "The lowest plasmon is taken as the first energy at which ε₁ rises through zero with an ε₂ under 2, or under 5 if that zero is sharp. The strongest peak of energy loss can lie far higher. Over 8 eV ε₁ often grazes zero, so the plasmon can be many eV wide, and another zero could have counted. Its energy hasn't been tested against measurement."], "values": {"unscreened_plasma_energy_of_free_electrons_eV": 7.42, "least_unscreened_plasma_energy_over_polarisations_eV": 6.13, "polarisation_of_plasmon_and_onset": "along b", "lowest_plasmon_eV": 10.8, "interband_onset_eV": null, "reflectance_percent": {"450 nm": 66, "550 nm": 75, "633 nm": 76, "650 nm": 76}, "permittivity_at_633_nm": {"ε1": -16, "ε2": 16}, "interband_ε2": {"0.5 eV": 30, "0.75 eV": 31, "1 eV": 31, "1.25 eV": 25, "1.5 eV": 21, "2 eV": 15, "3 eV": 7.7, "5 eV": 4.1}, "plasmonic_quality_−ε1/ε2_at_633_nm": 1.0, "colour_CIELAB": {"L*": 89, "a*": -1, "b*": 7, "C*": 7}, "sunlight_absorbed_by_an_opaque_piece_percent": 24, "daylight_through_a_10_nm_film_percent": 28, "width_of_hyperbolic_range_eV": 0.0, "absorption_of_a_small_sphere_in_water_um2_per_um3": {"400 to 700 nm": 18, "700 to 1350 nm": 3.1}, "mean_interband_ε2_from_800_to_2500_nm": 28}, "structure": {"cell": {"a": 4.309, "b": 6.402, "c": 11.232}, "sites": [["Pt", "4i", 0, 0, 0.3322], ["Au", "2a", 0, 0, 0], ["Zn", "4h", 0, 0.2663, 0.5], ["Zn", "8l", 0, 0.2841, 0.1721]], "relaxed_in": "r²SCAN", "starting_structure": "a calculated one from the Alexandria database"}, "ground_state": {"method": "r²SCAN", "program": "dft", "energy_above_hull_meV_per_atom": 90, "magnetic_order": "none"}, "notes_on_the_results": {"notes": ["The free electrons' plasma energy is 7.42 eV (7.8 along a, 8.2 along b and 6.1 along c). The plasmon is given for light polarised along b, where the crystal conducts best. That polarisation's ε₁ first rises through zero at 8.15 eV, but with an ε₂ of 2.5 that is too damped to count as a plasmon. With such a loss a zero counts only if its width is under a fifth of its energy, and this one's width is more than that energy. The lowest zero that is sharp, or has little loss, is the plasmon at 10.80 eV.", "For light polarised along b, the ε₂ of the transitions between bands is already over 1 at 0.3 eV, the lowest energy that is looked at, so no onset is given. A clear window, in which it stays under 1 just above the plasmon, is looked for only where the plasmon lies under 5 eV.", "At 633 nm, by axis, ε is −22 + 11i along a, −19 + 11i along b and −8.3 + 27i along c. Depending on the polarisation, it reflects 84% along a, 80% along b and 64% along c, a contrast of 20 points.", "The absorption of a small sphere of it in water has no strong, clear peak between 0.5 and 5 eV, but rises to 123 μm² per μm³ by 5 eV. The sphere's plasmon needs ε₁ near −3.5 and a small ε₂.", "From 7.16 eV to 8 eV, the highest that is looked at, ε₁ is negative for one polarisation and positive for another. But to count as hyperbolic it has to be larger in size than ε₂ in both, and no such range is 0.05 eV wide. Within that stretch it comes nearest at 7.41 eV, where ε is 0.20 + 2.3i along a, −0.18 + 2.6i along b and −0.18 + 2.1i along c."]}, "run_times": {"this_property": ["r²SCAN single point with independent-particle optics (9 atoms, 432 k-points, 123 bands, k·p interpolation between the k-points): 3.7 min on 4 vCPUs (Intel Xeon)."]}}